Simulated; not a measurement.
{"formula": "Ba2LaSbO6", "space_group": "R-3", "property": "point defect", "of": {"defect": "N on O's site"}, "method": {"name": "HSE06 supercell at one k-point, with the atoms held where r²SCAN left them after a search in PBEsol, and corrected for its size", "program": "VASP 6.6.1, with our DFT code for the band gap and the permittivities, and pydefect 0.10.1 for the correction", "known_error": "Only two deep acceptors' levels were checked, which were 0.06 and 0.13 eV deeper than measured."}, "notes": ["Charges from +3 to −1 were calculated, in a supercell of 60 atoms whose images lie 10.5 Å apart. There, at one mean-value k-point, away from Γ, VASP relaxed 18 defect structures with PBEsol, and then, with r²SCAN, the best at each charge that the defect held. A relaxation stops, often at its first step in the second functional, once it is predicted to gain under 4 meV more in the first or 8 meV in the second, and that gain is counted. One that runs out of steps may have up to 50 meV left. The size correction (after Kumagai and Oba) uses a static permittivity of 20 to 27 by axis.", "Only the nearest neighbours are listed, so longer bonds may be left out.", "The remaining notes are on the crystal's structure and ground state.", "The gap in r²SCAN is typically 20 to 30% too narrow, by our tests."], "caution": "Some of these results are doubtful; see the notes after them.", "values": {"host_band_gap_eV": 5.85, "stable_charges": [3, 2, 0, -1], "transition_levels": [{"charges": "+3/+2", "above_valence_band_eV": 0.51, "below_conduction_band_eV": 5.35}, {"charges": "+2/0", "above_valence_band_eV": 1.71, "below_conduction_band_eV": 4.14}, {"charges": "0/-1", "above_valence_band_eV": 2.25, "below_conduction_band_eV": 3.6}]}, "structure": {"cell": {"a": 6.14, "c": 14.852}, "sites": [["Ba", "6c", 0, 0, 0.2517], ["La", "3a", 0, 0, 0], ["Sb", "3b", 0, 0, 0.5], ["O", "18f", 0.031, 0.4669, 0.2441]], "relaxed_in": "r²SCAN", "starting_structure": "a calculated one from the Materials Project"}, "ground_state": {"method": "r²SCAN", "program": "our DFT code", "energy_above_hull_meV_per_atom": 0, "magnetic_order": "none"}, "notes_on_the_results": {"notes": ["VASP then ran HSE06 on five of the defect's structures and on the perfect cell, with the atoms held. Those are the states that were stable in r²SCAN or might become so, and the hybrid hasn't tested any other charge. The valence-band top is the perfect cell's highest level, moved by r²SCAN's step from its k-point to the true top, and the gap of 5.9 eV is HSE06's by our DFT code. These values leave out spin–orbit coupling, which hardly changes the ground state's gap.", "As the Fermi level rises through the gap, the defect's charge goes from +3 to +2, then 0, then −1. (+3/+2) lies 0.51 eV above the valence-band top and 5.35 eV below the conduction-band bottom. (+2/0) lies 1.71 eV above the valence-band top and 4.14 eV below the conduction-band bottom. It takes more than one electron at once (negative U), and there the charge +1 lies 0.27 eV higher. (0/−1) lies 2.25 eV above the valence-band top and 3.60 eV below the conduction-band bottom.", "Counting from the valence-band top, the study from r²SCAN's energies, in the same gap, has (+3/+2) at 0.55 eV; (+2/0) at 1.59 eV; (0/−1) at 2.30 eV.", "At a charge of −1, it has 1 Sb at 1.99 Å, 1 La at 2.30 Å and 1 Ba at 2.85 Å, where O had 1 Sb at 2.00 Å, 1 La at 2.37 Å and 1 Ba at 2.78 Å. At a charge of 0, with one unpaired electron and 81% of the atoms' spin on one N, it has 1 Sb at 2.05 Å, 1 La at 2.45 Å and 1 Ba at 2.85 Å, where O had 1 Sb at 2.00 Å, 1 La at 2.37 Å and 1 Ba at 2.78 Å. At a charge of +2, with one unpaired electron and 90% of the atoms' spin on one N and one O, it has 1 O at 1.36 Å and 1 Sb at 2.07 Å, where O had 1 Sb at 2.00 Å, 1 La at 2.37 Å and 1 Ba at 2.78 Å (of which 1 Ba is now 3.81 Å away and 1 La is now 2.76 Å away), and lies 1.0 Å off the site, and one O atom has moved 0.8 Å off its site. At a charge of +3, it has 1 O at 1.28 Å and 1 Sb at 2.06 Å, where O had 1 Sb at 2.00 Å, 1 La at 2.37 Å and 1 Ba at 2.78 Å (of which 1 Ba is now 4.14 Å away and 1 La is now 2.91 Å away), and lies 1.2 Å off the site, and one O atom has moved 0.9 Å off its site.", "Much of the conduction-band bottom lies on La, whose 4f levels r²SCAN misplaces, so the defect's levels are less sure than usual.", "In the study in r²SCAN, the last hole at a charge of +3 is bound hardly more deeply, if at all, than one that traps itself in the perfect crystal, which gains 0.60 eV with its self-interaction avoided. So it may belong or pass to the host, and that charge may not be stable. HSE06 often makes so wide a gap too narrow, by a few tenths of an eV or, in the widest, by over 2 eV, so levels may lie further from one edge or both than is given, and one just inside the true gap may be missed."]}, "run_times": {"this_property": ["Our DFT code, r²SCAN single point (10 atoms, 4×4×4 k-mesh): 7 s on 4 vCPUs (AMD EPYC).", "Our DFT code, HSE06 single point with band energies (10 atoms, 3×3×3 k-mesh, bands at 1 k-point): 16 s on 16 vCPUs (AMD EPYC).", "Our DFT code, r²SCAN single point with band energies (10 atoms, 5×5×5 k-mesh, bands at 4 k-points): 10 s on 4 vCPUs (AMD EPYC).", "Our DFT code, r²SCAN DFPT Γ-point phonons, permittivity and Born charges with their ground state (10 atoms, 4×4×4 k-mesh, further k-points of its own for the field's response): 22 s on 16 vCPUs (AMD EPYC).", "pydefect, finite-size charge corrections, 24 runs: 2 to 3 s each on 4 vCPUs (AMD EPYC), summing to 58 s.", "Its runs, timed or not, include those on the perfect crystal, and the semilocal search for the defect's structures."]}}